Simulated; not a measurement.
{"formula": "FeSb2S4", "space_group": "Pnma", "property": "sound speeds, the Debye temperature, and rough estimates of the thermal conductivity", "method": {"name": "Christoffel's equation for sound, starting from the crystal as relaxed in optB88-vdW", "program": "VASP 6.6.1", "run_in": "optB88-vdW", "by_quantity": ["Debye temperature, longitudinal speed of sound, transverse speed of sound: optB88-vdW, from the elastic constants"], "in_general": "The elastic constants, from strained cells in the ground state's own method, give the speeds and the Debye temperature. Cahill's model gives the conductivity of a glass, and Slack's formula a rough one for the crystal, with no scattering calculated and the anharmonicity guessed from Poisson's ratio. In our test on 51 measured crystals, with r²SCAN's elastic constants, Slack's was typically off by a factor of 2.6, either way. The ground state's own program gives the stresses. Our own scripts fit the elastic constants to them, and apply the published formulas."}, "structure": {"cell": {"a": 11.316, "b": 3.655, "c": 13.774}, "sites": [["Fe", "4c", 0.1703, 0.25, 0.1584], ["Sb", "4c", 0.0307, 0.25, 0.6135], ["Sb", "4c", 0.3508, 0.25, 0.4216], ["S", "4c", 0.0969, 0.25, 0.3079], ["S", "4c", 0.2137, 0.25, 0.7169], ["S", "4c", 0.2685, 0.25, 0.0131], ["S", "4c", 0.4384, 0.25, 0.5978]], "relaxed_in": "optB88-vdW", "starting_structure": "a measured one from the Crystallography Open Database"}, "values": {"longitudinal_sound_speed_of_a_polycrystal_in_km/s": 4.22, "shear_sound_speed_of_a_polycrystal_in_km/s": 2.38, "Debye_mean_of_the_sound_speeds_in_km/s": 2.62, "highest_sound_speed_in_any_direction_in_km/s": 5.11, "lowest_sound_speed_in_any_direction_in_km/s": 2.04, "acoustic_impedance_of_a_polycrystal_in_MRayl": 21.0, "Debye_temperature_from_the_elastic_constants_in_K": 286, "least_lattice_thermal_conductivity_at_300_K_by_Cahill's_model_in_W/(m_K)": 0.63, "lattice_thermal_conductivity_at_300_K_by_Slack's_formula_in_W/(m_K)": 1.8}, "notes_on_the_results": {"notes": ["Sound, from the elastic constants by VASP's optB88-vdW: in a polycrystal 4.22 km/s lengthwise and 2.38 in shear, from a bulk modulus of 51.0 GPa, a shear modulus of 28.2 GPa and a density of 4.98 g/cm³. Its acoustic impedance is 21.0 MRayl.", "The three waves' speeds in km/s are 3.91, 2.53 and 2.24 along a; 5.11, 2.53 and 2.49 along b; 3.67, 2.49 and 2.24 along c. Over all directions they range from 2.04 to 5.11.", "Debye temperature: 286 K, from a mean speed of 2.62 km/s, which is over the single crystal's directions and weights the slowest waves most.", "Cahill's model gives 0.63 W/(m K) at 300 K for the conductivity that its lattice would have as a glass, which is roughly the least that it could have.", "Slack's formula gives 1.8 W/(m K) at 300 K, for 28 atoms in the primitive cell and a Grüneisen parameter of 1.58, which is only guessed from Poisson's ratio, 0.27. No scattering of phonons was calculated."]}, "run_times": {"this_calculation": ["The learned potential PET-OMat, finite-difference Hessian to precondition DFT's relaxation, 9 runs: from 11 s (28 atoms) to 17 s (56 atoms) on 4 vCPUs (AMD EPYC), summing to 2.0 min.", "VASP, optB88-vdW relaxation, 2 runs (56 atoms): 58 min (8 k-points, 3 steps) and 16 h (12 k-points, spin-polarised, 19 steps) on 32 vCPUs (AMD EPYC).", "VASP, optB88-vdW relaxation in a fixed cell for the elastic constants, 7 runs (28 atoms, 320 k-points): from 88 min (3 steps) to 3.8 h (4 steps) on 32 vCPUs (AMD EPYC), summing to 19 h.", "VASP, optB88-vdW single point for the elastic constants (28 atoms, 320 k-points): 83 min on 32 vCPUs (AMD EPYC).", "Together these used 1206 vCPU-hours."]}}